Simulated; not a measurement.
{"formula": "Co3O4", "space_group": "Fd-3m", "property": "the thermal expansion, the Grüneisen parameter, and the volume and bulk modulus when warm", "method": {"name": "quasi-harmonic phonons, starting from the crystal as relaxed in r²SCAN+U (U = 2.3 eV on Co)", "program": "The DFT code; the learned potential PET-OMat", "settings": {"functional": "PBEsol", "axes": false}, "run_in": "PBEsol", "by_quantity": ["bulk modulus: PBEsol, Reuss's bound at 300 K, on the crystal relaxed again in that", "Grüneisen parameter, linear thermal expansion: PBEsol, quasi-harmonic to first order, at 300 K, on the crystal relaxed again in that", "heat capacity: PBEsol, quasi-harmonic to first order, at constant pressure, with the electrons' part, if any, at 300 K, on the crystal relaxed again in that", "mean linear thermal expansion: PBEsol, quasi-harmonic to first order, on the crystal relaxed again in that"], "in_general": "Phonons at a few wavevectors are calculated with the crystal pulled and pushed, after relaxing it in the chosen functional. Grüneisen's relation gives the expansion, at the volume of 0 K. Further anharmonicity and magnetic disorder are left out. For 50 simple crystals at 300 K, PBEsol and r²SCAN were typically 5–10% off measurement, and one time in ten a quarter off (Adachi, 2009; Corruccini and Gniewek, 1961; others). The DFT code gives the forces and stresses. Our own scripts take the compliance and the phonons by finite differences, and sum over the modes. Learned potentials, on structures that they relaxed, usually guide the choice of wavevectors and swelling.", "caveats": ["Learned potentials only chose its wavevectors and screened its stability.", "This first-order formula was chosen here over the full quasi-harmonic one because it matched measured expansions better, and this crystal may have been among those compared."]}, "structure": {"origin_choice": 2, "cell": {"a": 8.084}, "sites": [["Co", "8a", 0.125, 0.125, 0.125], ["Co", "16d", 0.5, 0.5, 0.5], ["O", "32e", 0.2639, 0.2639, 0.2639]], "relaxed_in": "r²SCAN+U (U = 2.3 eV on Co)", "starting_structure": "a measured one from the Crystallography Open Database"}, "values": {"mean_linear_thermal_expansion_at_300_K_by_PBEsol_in_10⁻⁶/K": 4.8, "mean_linear_thermal_expansion_from_300_to_1000_K_by_PBEsol_in_10⁻⁶/K": 6.4, "mean_Grüneisen_parameter_at_300_K_by_PBEsol": 1.01, "thermal_pressure_coefficient_at_300_K_by_PBEsol_in_MPa/K": 3.29, "Reuss_bulk_modulus_at_300_K_by_PBEsol_in_GPa": "227.9 (and 236.4 at 0 K without vibrations)", "heat_capacity_at_constant_pressure_at_300_K_by_PBEsol_in_J/(K·mol_of_atoms)": 18.1, "volume_at_300_K_with_vibrations_by_PBEsol_in_Å³_per_atom": "9.15 (and 9.07 without them)", "mean_linear_thermal_expansion_at_300_K_in_the_full_quasi-harmonic_approximation_by_PBEsol_in_10⁻⁶/K": 4.9, "share_of_the_positive_part_of_the_expansion_at_300_K_that_modes_with_a_negative_Grüneisen_parameter_cancel_by_PBEsol_in_%": 3}, "notes_on_the_results": {"notes": ["Thermal expansion, quasi-harmonic to first order, in the DFT code with PBEsol, after relaxing the crystal again in that method, to 9.07 Å³ per atom. Its largest moment there is 2.04 μB, where r²SCAN+U gave 2.45. The phonons are frozen waves at one special wavevector, in a supercell of 56 atoms, with the crystal pulled and pushed by up to 0.8%. As a check, a set that samples the zone more coarsely (one special wavevector, in a supercell of 28 atoms) gives a mean coefficient of 4.7 × 10⁻⁶/K and a mean Grüneisen parameter of 0.99. Both sets were chosen by the learned potential PET-OMat, which gives 4.4 × 10⁻⁶/K for the mean coefficient, on a structure that the potential relaxed and DFT didn't.", "At 300 K the mean linear coefficient is 4.8 × 10⁻⁶/K. The mean coefficient is 0.7 at 100 K, 3.1 at 200 K, 5.7 at 400 K, 6.2 at 500 K, 6.7 at 700 K, 7.0 at 1000 K and 7.1 at 1300 K, and averages 6.4 from 300 to 1000 K. The modes and the stiffness are kept as at 0 K, so a real crystal's coefficient usually rises further when hot.", "At 300 K the coefficient is the mean Grüneisen parameter, 1.01, times the heat capacity, 3.27 J/(K cm³), over three times the bulk modulus, 229.6 GPa by Reuss's bound, all at the volume that zero-point motion gives at 0 K. The first two multiply to the thermal pressure coefficient, by which the pressure rises at fixed volume: 3.29 MPa/K. The full quasi-harmonic approximation, which lets the crystal soften as it swells and here, as a simplification, takes each frequency as a straight line in the strain, gives 4.9 × 10⁻⁶/K, and in insulators tends to overshoot.", "The lowest third of the modes, at 211 cm⁻¹ on average and with 83% of their kinetic energy on Co, have a Grüneisen parameter of 0.53, and add 1.1 × 10⁻⁶/K to the mean coefficient. For the middle third (442 cm⁻¹, 67% on O) those are 1.20 and 1.8, and for the highest (573 cm⁻¹, 87% on O) 1.55 and 1.9. In the coarser set of wavevectors the parameters differ from these by up to 0.03, and the frequencies by up to 1%. Modes with a negative Grüneisen parameter cancel 3% of what the rest adds. In the coarser set that share is 6%.", "Zero-point motion changes the static crystal's volume by +0.75%, and warming to 300 K by a further +0.18%, which makes 9.15 Å³ per atom. That takes the bulk modulus from the static crystal's 236.4 GPa to 227.9. The heat capacity at 300 K is 18.0 J/(K·mol of atoms) at constant volume, and 18.1 at constant pressure.", "The calculated modes' frequencies follow, in cm⁻¹ at the volume of 0 K, with each one's Grüneisen parameter under an even pressure in brackets. At q = (3/4, 1/4, 1/4): 117 (−0.67), 128 (−0.21), 159 (0.01), 160 (−0.07), 193 (1.18), 201 (0.84), 201 (0.89), 211 (0.70), 234 (0.15), 234 (1.27), 263 (1.00), 281 (0.80), 286 (0.60), 288 (1.19), 324 (0.73), 334 (0.85), 353 (0.80), 392 (0.91), 453 (1.33), 459 (1.34), 468 (1.38), 471 (1.30), 477 (1.48), 482 (1.41), 482 (1.46), 493 (1.52), 500 (1.30), 500 (1.38), 526 (1.24), 530 (1.26), 544 (1.33), 546 (1.47), 546 (1.44), 561 (1.56), 569 (1.81), 571 (1.58), 580 (1.71), 588 (1.78), 592 (1.74), 607 (1.64), 627 (1.62), 628 (1.60). Here q is in the reciprocal axes of the conventional cell.", "In DFT the crystal is stable at the wavevectors that were calculated, near the volume that zero-point motion gives it, and hasn't been tested elsewhere. It is stable throughout the zone in the learned potential PET-OMat, on a structure that the potential relaxed and DFT didn't. Left out are defects, melting and other changes of phase, and any anharmonicity beyond the modes' shift with strain. The spins keep their order at 0 K, so what its loss does to the volume, which makes Invar and other magnets shrink, is left out too."]}, "run_times": {"this_calculation": ["PBEsol single point (28 atoms, 32 k-points, spin-polarised): 21 s on 4 vCPUs (Intel Xeon).", "PBEsol single point, 56 runs (spin-polarised): from 17 s (28 atoms, 196 k-points) to 42 min (56 atoms, 120 k-points) on 16 vCPUs, summing to 9.2 h.", "PBEsol relaxation (28 atoms, 108 k-points, spin-polarised, 6 steps): 54 s on 16 vCPUs (AMD EPYC).", "The learned potential PET-OMat, relaxation, and quasi-harmonic phonons in supercells (14-atom unit cell): 59 s on 4 vCPUs (Intel Xeon).", "Together these used 147 vCPU-hours."]}}